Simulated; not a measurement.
{"formula": "KMnP2Se7", "space_group": "P1", "property": "magnetic ground state among collinear orders", "method": {"name": "r²SCAN+rVV10", "program": "dft", "known_error": "On metals of V to Ni other than oxides and halides in our tests, it told rightly whether a magnet has a net moment or is an antiferromagnet in 82 of 96, made strong magnets' net moments 14% too large on average, and gave moments to 13 of 22 that have no magnetic order. Its competing phases and elements may have used any of our builds. Put on one zero, their energies agreed within 0.13 meV per atom in nine of ten, but about one magnetic run in fifty ended in another state."}, "notes": ["The moments are spins alone, and a site's is that within a sphere whose radius is about 0.4 of its atom's shortest bond.", "A label such as Se1 counts that element's sites, in the structure's order.", "The polarisation is averaged over about 0.1 eV.", "r²SCAN+rVV10 can give a metal moments that are too large, or that the real one lacks, and can choose the wrong order."], "caution": "Some of these results are doubtful; see the notes after them.", "structure": {"cell": {"a": 6.333, "b": 6.845, "c": 6.86, "alpha": 97.04, "beta": 94.18, "gamma": 95.4}, "sites": [["K", "1a", 0, 0, 0], ["Mn", "1a", 0.3646, 0.6147, 0.3628], ["P", "1a", 0.3135, 0.0719, 0.503], ["P", "1a", 0.4656, 0.4713, 0.9064], ["Se", "1a", 0.0832, 0.8112, 0.5037], ["Se", "1a", 0.1286, 0.309, 0.4335], ["Se", "1a", 0.1494, 0.5302, 0.9843], ["Se", "1a", 0.4835, 0.1394, 0.8161], ["Se", "1a", 0.5396, 0.9503, 0.3065], ["Se", "1a", 0.6207, 0.6471, 0.704], ["Se", "1a", 0.6637, 0.4799, 0.1889]], "relaxed_in": "r²SCAN+rVV10", "starting_structure": "a calculated one from the Open Quantum Materials Database"}, "values": {"magnetic_order": "ferromagnetic", "kind_of_order_is_decided_in_this_method": true, "net_moment_μB_per_formula_unit": 4.0, "magnetisation_T": 0.16, "site_moments_μB": {"Mn": 3.83, "Se1": -0.04}, "spin_polarisation_at_fermi_level_percent": 100, "whole_band_gap_of_the_insulating_spin_eV": 1.44, "list_of_orders": [{"order": "parallel spins", "energy_meV_per_magnetic_atom": 0}, {"order": "spins opposed in none of the Mn–Mn pairs at 6.33 Å, none at 6.84 Å and all at 6.86 Å", "energy_meV_per_magnetic_atom": 9.9}, {"order": "spins opposed in all of the Mn–Mn pairs at 6.33 Å, none at 6.84 Å and none at 6.86 Å", "energy_meV_per_magnetic_atom": 10.1}, {"order": "spins opposed in none of the Mn–Mn pairs at 6.33 Å, all at 6.84 Å and none at 6.86 Å", "energy_meV_per_magnetic_atom": 21}]}, "ground_state": {"method": "r²SCAN+rVV10", "program": "dft", "energy_above_hull_meV_per_atom": 40}, "notes_on_the_results": {"notes": ["By their coarse meshes of k-points, the list's energies can be several meV off.", "The crystal's relaxation began in space group C2 with 11 atoms in the primitive cell, and didn't keep that symmetry.", "This is the lowest state found from 18 collinear starts. The list's distances and energies, per Mn, are from rougher runs with fewer k-points, on one structure close to the final one. With the two compared states relaxed and with the full k-points, the best other state lies 8.2 meV per Mn higher. The list leaves out further states, from +23 up.", "Parallel spins gain 39 meV per Mn by a distortion that changes the crystal's symmetry, to which an opposed order led, and the comparison allows for that.", "It is a half-metal, with its gap in the minority spin.", "The ground state's bands, in r²SCAN+rVV10, touch or overlap only slightly, and that functional can close a real gap."]}}